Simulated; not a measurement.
{"material": "P6₃/mmc Mg(0001) on P4/mbm Ta₃B₂(100)", "family": "joints between two conductors", "design": {"substrate": "Ta3B2", "film": "Mg", "fit": 1}, "method": "One abrupt interface between two stoichiometric slabs in vacuum, at 0 K, with the film strained to the substrate. Indices are on the axes of each space group's standard setting. Each crystal was relaxed beforehand in r²SCAN+rVV10 in VASP. The learned potential PET-MAD ranked its faces and endings, and with D3 chose the arrangement, and but for magnetic metals and some other magnets set the film's thinning and inner displacements and each slab's far face, which DFT holds as they are. r²SCAN+rVV10 in our DFT code (PAW, 480 eV, dipole correction) relaxed up to 6 Å on each side of the interface, and the same atoms of each slab alone, for up to three pairs of endings. The values are those of the pair with the highest work of separation less the cost of its two cuts, which is the potential's less what the bare slabs gain in DFT.", "check_against_measurements": {"summary": "The works were compared with published values for 30 pairs. The 6 pairs of solid elements, whose values rest on estimated surface energies, were 0.27 J/m² off (root mean square), but the 24 of a metal on a carbide, nitride or boride, mostly measured as liquid drops and then raised by 28% (the median by which the solid metals' calculated surface energies exceed their liquids' measured surface tensions), were 1.3 J/m² too high on average, and their differences hardly beat predicting none (1.15 against 1.26 J/m²). The work functions of 41 faces, nearly all of elements, were 0.31 eV off, and 0.11 eV too low on average. Works between other compounds, and the distance, are unchecked. About a fifth of the library was added after this comparison: most of its magnets, ordered alloys and semimetals, every crystal of over 24 atoms, and those with Pr, Nd or a noble gas.", "properties": {"work of separation": {"bar": "missed, with an error in a change of 1.18 J/m², against a bar of 0.45 and 1.44 for predicting no change", "least_change_taken_as_resolved": "1.45 J/m²"}, "contact potential": {"bar": "missed, with an error in a change of 0.41 eV, against a bar of 0.30 and 0.82 for predicting no change", "least_change_taken_as_resolved": "0.45 eV"}}}, "warnings": ["Nothing tests how far the two crystals would react in time, or whether this interface could be grown. Other faces, endings or oxygen contents can give very different values."], "caution": "Some of these results are doubtful; see the notes after them.", "substrate": {"formula": "Ta3B2", "space_group": "P4/mbm", "lattice_lengths_A": [6.169, 6.169, 3.28], "face": "(100)", "cells_in_the_ending": 1, "outer_planes_before_relaxing": "Ta, B at 0.4 Å, Ta at 1.1 Å, B at 1.8 Å", "on_the_relaxed_bare_face": "each element's outermost atom lies at a depth of 0.0 Å for Ta and 0.5 Å for B", "bare_work_function_eV": 4.25}, "film": {"formula": "Mg", "space_group": "P6_3/mmc", "lattice_lengths_A": [3.142, 3.142, 5.236], "face": "(0001)", "cells_in_the_ending": 1, "outer_planes_before_relaxing": "Mg, Mg at 2.6 Å", "note": "The lattice lengths are the unstrained crystal's, and the bare levels the strained film's.", "bare_work_function_eV": 3.82}, "fit": "12 cells of Mg(0001) on 5 of Ta₃B₂(100), with [11-20] along [010], in 101.2 Å² and 160 atoms; the film is strained by +0.5% and −1.8% in the plane and +0.4% along its normal", "values": {"work_of_separation_J_per_m2": 2.46, "shortest_distance_across_A": 2.36, "contact_potential_eV": -0.44}, "standard_errors": {}, "definitions": {"work_of_separation_J_per_m2": "The energy to part the interface into two relaxed slabs, with the film still strained.", "shortest_distance_across_A": "The shortest distance between an atom of the substrate and one of the film.", "contact_potential_eV": "The film's work function less the substrate's, on the bare faces that join."}, "search": ["the learned potential PET-MAD, with D3's dispersion, relaxed 30 placings of 3 pairs of endings, and has a work of separation of 2.82 J/m² for this one", "Ta₃B₂ ends, before relaxing and in one cell of its face, in Ta, B at 0.4 Å, Ta at 1.1 Å, B at 1.8 Å", "Mg ends, before relaxing and in one cell of its face, in Mg, Mg at 2.6 Å"], "other_endings": ["in the same DFT with Ta₃B₂ ending in B, Ta at 0.4 Å, Ta at 1.3 Å, B at 1.7 Å, which ranks 0.34 J/m² behind: contact potential −0.80 eV and work of separation 2.39 J/m², with a bare work function of 4.62 eV for Ta₃B₂ and Mg–B nearest across (its joined cell's furthest atom, of Mg, moved 1.39 Å; less sure, for a rearranged joined cell)", "in the same DFT with Ta₃B₂ ending in Ta, B at 0.7 Å, Ta at 1.1 Å, Ta at 2.0 Å, which ranks 0.44 J/m² behind: contact potential +0.22 eV and work of separation 2.29 J/m², with a bare work function of 3.60 eV for Ta₃B₂ and Mg–B nearest across (its joined cell's furthest atom, of Mg, moved 1.97 Å; less sure, for a rearranged joined cell)"], "bonding": "shortest distance across 2.36 Å (Mg–B, the film's atom first); contacts within 1.17 times their covalent radii and 0.7 Å of both atoms' shortest: Mg–B 6.9 per nm² at 2.36–2.52 Å, Mg–Ta 31.6 per nm² at 2.78–3.48 Å", "structure": {"cell_A": [[0.0, 6.169, 0.0], [-16.401, 0.0, 0.0], [0.0, 0.0, 38.4]], "symbols": "Ta B Ta B Ta Ta B Ta B Ta Ta B Ta B Ta Ta B Ta B Ta Ta B Ta B Ta Ta B Ta B Ta Ta B Ta B Ta Ta B Ta B Ta Ta B Ta B Ta Ta B Ta B Ta Ta B Ta B Ta Ta B Ta B Ta Ta B Ta B Ta Ta B Ta B Ta Ta B Ta B Ta Ta B Ta B Ta Ta B Ta B Ta Ta B Ta B Ta Ta B Ta B Ta Ta B Ta B Ta Mg Mg Mg Mg Mg Mg Mg Mg Mg Mg Mg Mg Mg Mg Mg Mg Mg Mg Mg Mg Mg Mg Mg Mg Mg Mg Mg Mg Mg Mg Mg Mg Mg Mg Mg Mg Mg Mg Mg Mg Mg Mg Mg Mg Mg Mg Mg Mg Mg Mg Mg Mg Mg Mg Mg Mg Mg Mg Mg Mg", "substrate_atoms": 100, "positions_from_the_learned_potential_A": [[-11.48, 0.91, 7.36], [-13.12, 5.57, 7.84], [-13.12, 3.09, 8.15], [-13.12, 0.75, 9.03], [-11.48, 5.08, 9.43], [-11.48, 2.0, 10.27], [-13.12, 3.75, 10.7], [-13.12, 0.01, 11.39], [-13.12, 2.42, 12.04], [-11.48, 4.18, 12.47], [-11.48, 1.09, 13.36], [-13.12, 5.5, 13.8], [-13.12, 3.09, 14.46], [-13.12, 0.66, 15.14], [-11.48, 5.09, 15.56], [-11.48, 1.99, 16.43], [-13.11, 3.81, 16.84], [-13.11, 0.0, 17.62], [-13.1, 2.5, 18.06], [-11.44, 4.15, 18.56], [-8.2, 0.91, 7.36], [-9.84, 5.57, 7.84], [-9.84, 3.09, 8.15], [-9.84, 0.75, 9.03], [-8.2, 5.08, 9.43], [-8.2, 2.0, 10.27], [-9.84, 3.75, 10.7], [-9.84, 0.01, 11.39], [-9.84, 2.42, 12.04], [-8.2, 4.18, 12.47], [-8.2, 1.09, 13.36], [-9.84, 5.5, 13.8], [-9.84, 3.09, 14.46], [-9.84, 0.66, 15.14], [-8.2, 5.08, 15.56], [-8.2, 1.98, 16.41], [-9.85, 3.81, 16.83], [-9.79, 0.02, 17.64], [-9.85, 2.48, 18.06], [-8.17, 4.04, 18.49], [-4.92, 0.91, 7.36], [-6.56, 5.57, 7.84], [-6.56, 3.09, 8.15], [-6.56, 0.75, 9.03], [-4.92, 5.08, 9.43], [-4.92, 2.0, 10.27], [-6.56, 3.75, 10.7], [-6.56, 0.01, 11.39], [-6.56, 2.42, 12.04], [-4.92, 4.18, 12.47], [-4.92, 1.09, 13.36], [-6.56, 5.5, 13.8], [-6.57, 3.08, 14.44], [-6.56, 0.65, 15.14], [-4.93, 5.08, 15.54], [-4.92, 1.98, 16.39], [-6.56, 3.8, 16.78], [-6.55, 0.02, 17.76], [-6.56, 2.46, 17.97], [-4.93, 4.03, 18.48], [-1.64, 0.91, 7.36], [-3.28, 5.57, 7.84], [-3.28, 3.09, 8.15], [-3.28, 0.75, 9.03], [-1.64, 5.08, 9.43], [-1.64, 2.0, 10.27], [-3.28, 3.75, 10.7], [-3.28, 0.01, 11.39], [-3.28, 2.42, 12.04], [-1.64, 4.18, 12.47], [-1.64, 1.09, 13.36], [-3.28, 5.5, 13.79], [-3.27, 3.09, 14.44], [-3.28, 0.66, 15.12], [-1.64, 5.09, 15.55], [-1.63, 1.99, 16.42], [-3.28, 3.81, 16.79], [-3.36, 0.01, 17.58], [-3.28, 2.48, 18.01], [-1.69, 4.18, 18.54], [-14.76, 0.91, 7.36], [-0.0, 5.57, 7.84], [-0.0, 3.09, 8.15], [-0.0, 0.75, 9.03], [-14.76, 5.08, 9.43], [-14.76, 2.0, 10.27], [-0.0, 3.75, 10.7], [-0.0, 0.01, 11.39], [-16.4, 2.42, 12.04], [-14.76, 4.18, 12.47], [-14.76, 1.09, 13.36], [-16.4, 5.5, 13.8], [-16.4, 3.09, 14.45], [-16.4, 0.66, 15.13], [-14.76, 5.08, 15.56], [-14.75, 2.0, 16.43], [-0.01, 3.81, 16.84], [-16.38, 0.02, 17.61], [-0.0, 2.5, 18.09], [-14.77, 4.15, 18.52], [-0.97, 1.46, 31.04], [-1.91, 3.0, 28.41], [-0.97, 1.46, 25.81], [-1.86, 3.04, 23.33], [-1.71, 1.35, 19.38], [-3.7, 3.0, 31.04], [-4.64, 4.54, 28.41], [-3.7, 3.0, 25.81], [-4.67, 4.56, 23.25], [-3.48, 3.05, 20.82], [-0.97, 4.54, 31.04], [-1.91, 6.08, 28.41], [-0.97, 4.54, 25.81], [-1.93, 6.13, 23.07], [-0.02, 5.73, 20.72], [-3.7, 6.08, 31.04], [-4.64, 1.46, 28.41], [-3.7, 6.08, 25.81], [-4.72, 1.45, 23.11], [-3.87, 5.99, 20.5], [-6.44, 1.46, 31.04], [-7.38, 3.0, 28.41], [-6.44, 1.46, 25.81], [-7.46, 3.07, 23.18], [-6.5, 1.88, 20.29], [-9.17, 3.0, 31.04], [-10.11, 4.54, 28.41], [-9.17, 3.0, 25.81], [-10.23, 4.52, 23.24], [-9.5, 2.92, 20.77], [-6.44, 4.54, 31.04], [-7.38, 6.08, 28.41], [-6.44, 4.54, 25.81], [-7.47, 0.02, 23.23], [-6.52, 4.86, 20.79], [-9.17, 6.08, 31.04], [-10.11, 1.46, 28.41], [-9.17, 6.08, 25.81], [-10.18, 1.41, 23.2], [-9.27, 5.93, 20.56], [-11.9, 1.46, 31.04], [-12.84, 3.0, 28.41], [-11.91, 1.46, 25.81], [-12.76, 2.79, 22.17], [-11.56, 1.36, 19.58], [-14.64, 3.0, 31.04], [-15.58, 4.54, 28.41], [-14.64, 3.0, 25.81], [-15.39, 4.47, 23.27], [-0.12, 3.0, 20.9], [-11.9, 4.54, 31.04], [-12.84, 6.08, 28.41], [-11.91, 4.54, 25.81], [-12.81, 6.1, 23.42], [-13.24, 5.31, 20.73], [-14.64, 6.08, 31.04], [-15.58, 1.46, 28.41], [-14.64, 6.08, 25.81], [-15.47, 1.35, 23.12], [-14.61, 1.45, 19.55]], "relaxed_positions_A": [[-11.48, 0.91, 7.36], [-13.12, 5.57, 7.84], [-13.12, 3.09, 8.15], [-13.12, 0.75, 9.03], [-11.48, 5.08, 9.43], [-11.48, 2.0, 10.27], [-13.12, 3.75, 10.7], [-13.12, 0.01, 11.39], [-13.12, 2.42, 12.04], [-11.48, 4.18, 12.47], [-11.48, 1.09, 13.36], [-13.12, 5.5, 13.8], [-13.12, 3.1, 14.45], [-13.12, 0.67, 15.14], [-11.48, 5.1, 15.56], [-11.48, 1.98, 16.44], [-13.11, 3.81, 16.82], [-13.11, -0.0, 17.62], [-13.1, 2.52, 18.06], [-11.45, 4.16, 18.54], [-8.2, 0.91, 7.36], [-9.84, 5.57, 7.84], [-9.84, 3.09, 8.15], [-9.84, 0.75, 9.03], [-8.2, 5.08, 9.43], [-8.2, 2.0, 10.27], [-9.84, 3.75, 10.7], [-9.84, 0.01, 11.39], [-9.84, 2.42, 12.04], [-8.2, 4.18, 12.47], [-8.2, 1.09, 13.36], [-9.84, 5.5, 13.81], [-9.84, 3.09, 14.45], [-9.85, 0.66, 15.14], [-8.2, 5.1, 15.57], [-8.21, 1.96, 16.41], [-9.85, 3.81, 16.82], [-9.8, 0.01, 17.64], [-9.85, 2.49, 18.09], [-8.17, 4.03, 18.48], [-4.92, 0.91, 7.36], [-6.56, 5.57, 7.84], [-6.56, 3.09, 8.15], [-6.56, 0.75, 9.03], [-4.92, 5.08, 9.43], [-4.92, 2.0, 10.27], [-6.56, 3.75, 10.7], [-6.56, 0.01, 11.39], [-6.56, 2.42, 12.04], [-4.92, 4.18, 12.47], [-4.92, 1.09, 13.36], [-6.56, 5.51, 13.8], [-6.56, 3.09, 14.44], [-6.56, 0.65, 15.14], [-4.92, 5.1, 15.56], [-4.92, 1.97, 16.39], [-6.56, 3.8, 16.78], [-6.56, 0.02, 17.75], [-6.55, 2.46, 17.98], [-4.94, 4.03, 18.47], [-1.64, 0.91, 7.36], [-3.28, 5.57, 7.84], [-3.28, 3.09, 8.15], [-3.28, 0.75, 9.03], [-1.64, 5.08, 9.43], [-1.64, 2.0, 10.27], [-3.28, 3.75, 10.7], [-3.28, 0.01, 11.39], [-3.28, 2.42, 12.04], [-1.64, 4.18, 12.47], [-1.64, 1.09, 13.36], [-3.28, 5.5, 13.8], [-3.28, 3.1, 14.45], [-3.27, 0.66, 15.13], [-1.64, 5.1, 15.56], [-1.63, 1.99, 16.44], [-3.28, 3.81, 16.8], [-3.34, 0.01, 17.59], [-3.29, 2.5, 18.04], [-1.69, 4.18, 18.54], [-14.76, 0.91, 7.36], [-0.0, 5.57, 7.84], [-0.0, 3.09, 8.15], [-0.0, 0.75, 9.03], [-14.76, 5.08, 9.43], [-14.76, 2.0, 10.27], [-0.0, 3.75, 10.7], [0.0, 0.01, 11.39], [-16.4, 2.42, 12.04], [-14.76, 4.18, 12.47], [-14.76, 1.09, 13.36], [-16.4, 5.5, 13.8], [-16.4, 3.1, 14.46], [-16.4, 0.67, 15.14], [-14.76, 5.1, 15.56], [-14.76, 2.0, 16.44], [-0.01, 3.82, 16.84], [-16.38, 0.02, 17.61], [0.0, 2.52, 18.12], [-14.76, 4.16, 18.52], [-1.0, 1.42, 31.13], [-1.94, 2.97, 28.51], [-1.0, 1.43, 25.9], [-1.87, 2.98, 23.39], [-1.7, 1.35, 19.4], [-3.73, 2.97, 31.13], [-4.67, 4.51, 28.51], [-3.73, 2.97, 25.9], [-4.68, 4.52, 23.32], [-3.47, 3.06, 20.85], [-1.0, 4.51, 31.13], [-1.94, 6.05, 28.51], [-1.0, 4.51, 25.9], [-1.92, 6.05, 23.15], [0.01, 5.75, 20.74], [-3.73, 6.05, 31.13], [-4.67, 1.43, 28.51], [-3.73, 6.05, 25.9], [-4.71, 1.43, 23.18], [-3.88, 5.99, 20.54], [-6.46, 1.42, 31.13], [-7.4, 2.97, 28.51], [-6.46, 1.43, 25.9], [-7.48, 3.03, 23.24], [-6.51, 1.79, 20.31], [-9.2, 2.97, 31.13], [-10.14, 4.51, 28.51], [-9.2, 2.97, 25.9], [-10.27, 4.49, 23.29], [-9.52, 2.94, 20.79], [-6.46, 4.51, 31.13], [-7.4, 6.05, 28.51], [-6.46, 4.51, 25.9], [-7.48, -0.03, 23.31], [-6.53, 4.8, 20.83], [-9.2, 6.05, 31.13], [-10.14, 1.43, 28.51], [-9.2, 6.05, 25.9], [-10.2, 1.39, 23.26], [-9.28, 5.94, 20.59], [-11.93, 1.42, 31.13], [-12.87, 2.97, 28.51], [-11.93, 1.43, 25.9], [-12.8, 2.77, 22.23], [-11.57, 1.36, 19.56], [-14.66, 2.97, 31.13], [-15.6, 4.51, 28.51], [-14.66, 2.97, 25.9], [-15.41, 4.45, 23.32], [-0.11, 3.01, 20.92], [-11.93, 4.51, 31.13], [-12.87, 6.05, 28.51], [-11.93, 4.51, 25.9], [-12.84, 6.06, 23.5], [-13.2, 5.31, 20.76], [-14.66, 6.05, 31.13], [-15.6, 1.43, 28.51], [-14.66, 6.05, 25.9], [-15.51, 1.34, 23.2], [-14.61, 1.45, 19.54]], "largest_force_eV_per_A": 0.019}, "notes_on_the_results": {"warnings": ["The joined cell has rearranged, moving an atom of Mg in Mg by 1.9 Å, and another search could end elsewhere."]}, "run_times": ["structure search with the learned potential PET-MAD and D3 (160 atoms): 317 s on 16 vCPUs (AMD EPYC).", "r²SCAN+rVV10 relaxation of a slab in our DFT code, 7 runs (60 to 160 atoms): 27 to 952 s each on 16 vCPUs (AMD EPYC, Intel Xeon).", "r²SCAN+rVV10 single point of a slab in our DFT code, 7 runs (60 to 160 atoms): 32 to 234 s each on 16 vCPUs (AMD EPYC)."]}